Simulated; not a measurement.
{"material": "amorphous Si₀.₈Zr₀.₂O₂ on Si", "family": "amorphous insulators on silicon, germanium and other cubic channels", "design": {"channel": "Si", "host": "Si", "guest": "Zr", "share": 0.2, "nitrogen": 0}, "what": "one periodic stack of amorphous Si₀.₈Zr₀.₂O₂ and Si(001), with two interfaces", "formula": "Zr8O96Si120", "method": "A stack is periodic, with two abrupt interfaces on Si(001), and has no native oxide, interlayer, hydrogen or fixed charge. The insulator has just enough extra anions to take the electrons of the faces' cut bonds. The insulator was melted and quenched between the faces by the learned potential PET-MAD, with every mass set to 25 u, under restraints that keep the channel whole, its back bonds free of anions, the anions apart and the film unpolarised. Then r²SCAN relaxed it for up to about eight steps at one k-point, with the channel's inner planes held, and lined up the two sides by the potentials at their atoms. The insulator's edges are medians over 6 cells of the glass alone, which PET-MAD quenched and r²SCAN relaxed. They are from PBE0 with 1/ε∞ of exact exchange, in one snapshot of PET-MAD's zero-point and 300 K vibrations. The channel's edges are HSE06's at r²SCAN's lattice, with the valence edge raised as spin–orbit coupling raises r²SCAN's. The code is our DFT code, but for the channel's lattice and spin–orbit shift and the glass's ε∞, which are VASP's.", "check_against_measurements": {"summary": "This method failed its check, against internal photoemission from one group on 12 channels and photoemission from seven groups on silicon. Between channels, a change in the insulator's conduction edge over the channel's valence edge was 0.68 eV off (root mean square), where 0.5 was allowed and predicting no change gives 0.70. A change of insulator was 0.69 eV off for electrons, against 0.64, and 0.87 for holes, against 0.92. Without silica, both were about twice as far off as predicting no change. Against internal photoemission, the conduction edges of insulators other than silica lay 0.5 eV too low on silicon, on average, and 0.5 eV too high on germanium. Barriers for holes were 0.7 eV too high on average, and Al₂O₃'s and HfO₂'s on silicon 0.9 to 2.3 eV too high. Nine of the alloy channels weren't compared, SiGe among them. The channel's gap, which the barrier for electrons subtracts, is unchecked, as are the density, the permittivity and the bonds.", "properties": {}}, "caveats": ["The potential feels no long-range field, and it sets where the ions near the interface end up, and so the interface's dipole. Melting eight pairs again in r²SCAN moved their mean barriers by up to 0.7 eV, and the standard errors leave that out.", "A stack has a gap if r²SCAN gives it over 0.3 eV at its one k-point. The others are averaged in, and the mean is unsound if they are the majority.", "By our own rule, a cell is partly crystallised if its cations' strongest Bragg peak is over half a perfect crystal's. Glassy ones have 0.15 to 0.4 of it, and some lie between.", "The hybrid's gaps of these glasses can miss those of real films by about 2 eV either way. Silica's is 9.9 eV against a measured 8.9 (Afanas'ev and Stesmans, 2000)."], "against_photoemission": "This very pair wasn't compared. In the check's SiO₂ on Si, the insulator's conduction edge over the channel's valence edge is 0.11 eV below the median of 3 series of measurements (whose values span 0.2 eV), and the barrier for holes is 1.13 eV above the median of 5 series of measurements (whose values span 0.5 eV). This design may miss by another amount.", "this_stack": {"electron_barrier_ev": 2.283, "hole_barrier_ev": 5.581, "r2scan_gap_at_one_k_point_ev": 1.257}, "mean_of_all_stacks": {"electron_barrier_ev": 2.382, "hole_barrier_ev": 5.482, "percent_with_a_gap": 80.0}, "partly_crystallised": false, "strongest_bragg_peak_of_the_cations": 0.274, "mean_atom_of_the_channel_faces": {"bonds_to_insulator_anions": 2.062, "bonds_to_insulator_cations": 0.0, "bonds_along_the_face": 0.0, "share_with_under_four_bonds": 0.0}, "largest_force_left_ev_angstrom": 0.062, "quench_ps": 13.8, "structure_from_learned_potential": {"lattice_angstrom": [[10.88, 0.0, 0.0], [0.0, 10.88, 0.0], [0.0, 0.0, 31.179]], "sites_fractional": [["Si", 0.0187, 0.0193, 0.4339], ["Si", 0.2287, 0.2203, 0.436], ["Si", 0.0285, 0.5377, 0.4439], ["Si", 0.2422, 0.7388, 0.4327], ["Si", 0.5275, 0.032, 0.4355], ["Si", 0.7229, 0.2546, 0.4362], ["Si", 0.4998, 0.5116, 0.4267], ["Si", 0.7182, 0.7038, 0.4364], ["Si", 0.124, 0.3801, 0.3984], ["Si", 0.3745, 0.1226, 0.3924], ["Si", 0.1263, 0.8781, 0.3916], ["Si", 0.3689, 0.6293, 0.3865], ["Si", 0.6213, 0.3787, 0.3874], ["Si", 0.8742, 0.1371, 0.3959], ["Si", 0.6283, 0.8721, 0.397], ["Si", 0.8769, 0.6191, 0.3951], ["Si", 0.0011, 0.2564, 0.3512], ["Si", 0.2516, 0.9992, 0.3482], ["Si", 0.9979, 0.7495, 0.3501], ["Si", 0.2449, 0.4952, 0.3487], ["Si", 0.4966, 0.2479, 0.3477], ["Si", 0.7525, 0.0014, 0.3518], ["Si", 0.503, 0.7564, 0.3489], ["Si", 0.7548, 0.5009, 0.348], ["Si", 0.125, 0.125, 0.3053], ["Si", 0.375, 0.375, 0.3053], ["Si", 0.125, 0.625, 0.3053], ["Si", 0.375, 0.875, 0.3053], ["Si", 0.625, 0.125, 0.3053], ["Si", 0.875, 0.375, 0.3053], ["Si", 0.625, 0.625, 0.3053], ["Si", 0.875, 0.875, 0.3053], ["Si", 0.0, 0.0, 0.2617], ["Si", 0.25, 0.25, 0.2617], ["Si", 0.0, 0.5, 0.2617], ["Si", 0.25, 0.75, 0.2617], ["Si", 0.5, 0.0, 0.2617], ["Si", 0.75, 0.25, 0.2617], ["Si", 0.5, 0.5, 0.2617], ["Si", 0.75, 0.75, 0.2617], ["Si", 0.125, 0.375, 0.2181], ["Si", 0.375, 0.125, 0.2181], ["Si", 0.125, 0.875, 0.2181], ["Si", 0.375, 0.625, 0.2181], ["Si", 0.625, 0.375, 0.2181], ["Si", 0.875, 0.125, 0.2181], ["Si", 0.625, 0.875, 0.2181], ["Si", 0.875, 0.625, 0.2181], ["Si", 0.0, 0.25, 0.1745], ["Si", 0.25, 0.0, 0.1745], ["Si", 0.0, 0.75, 0.1745], ["Si", 0.25, 0.5, 0.1745], ["Si", 0.5, 0.25, 0.1745], ["Si", 0.75, 0.0, 0.1745], ["Si", 0.5, 0.75, 0.1745], ["Si", 0.75, 0.5, 0.1745], ["Si", 0.125, 0.125, 0.1309], ["Si", 0.375, 0.375, 0.1309], ["Si", 0.125, 0.625, 0.1309], ["Si", 0.375, 0.875, 0.1309], ["Si", 0.625, 0.125, 0.1309], ["Si", 0.875, 0.375, 0.1309], ["Si", 0.625, 0.625, 0.1309], ["Si", 0.875, 0.875, 0.1309], ["Si", 0.0005, 0.0005, 0.0858], ["Si", 0.2517, 0.2475, 0.0888], ["Si", 0.0057, 0.4981, 0.0859], ["Si", 0.2481, 0.7494, 0.0869], ["Si", 0.5037, 0.0026, 0.0874], ["Si", 0.7509, 0.2466, 0.0854], ["Si", 0.5064, 0.4978, 0.085], ["Si", 0.7567, 0.7397, 0.0881], ["Si", 0.1374, 0.3711, 0.0433], ["Si", 0.3789, 0.1328, 0.0446], ["Si", 0.1222, 0.8724, 0.0421], ["Si", 0.3783, 0.6305, 0.0432], ["Si", 0.6234, 0.3613, 0.0401], ["Si", 0.8767, 0.1201, 0.0392], ["Si", 0.6364, 0.8721, 0.0483], ["Si", 0.8789, 0.6188, 0.0409], ["Si", 0.9956, 0.2647, 0.9994], ["Si", 0.2697, 0.9866, 0.004], ["Si", 0.9784, 0.7686, 0.997], ["Si", 0.2796, 0.4816, 0.0006], ["Si", 0.4341, 0.2681, 0.9872], ["Si", 0.7662, 0.9655, 0.9994], ["Si", 0.4858, 0.7881, 0.0055], ["Si", 0.7801, 0.461, 0.0003], ["O", 0.9361, 0.5634, 0.8263], ["Si", 0.82, 0.1956, 0.6505], ["O", 0.3841, 0.4887, 0.6964], ["Si", 0.4143, 0.7342, 0.9236], ["O", 0.8301, 0.4883, 0.7245], ["O", 0.2097, 0.4722, 0.508], ["O", 0.317, 0.8291, 0.5552], ["Si", 0.3599, 0.1558, 0.6519], ["Si", 0.4211, 0.8441, 0.8036], ["Si", 0.0363, 0.8578, 0.7497], ["O", 0.4995, 0.7675, 0.6542], ["O", 0.0542, 0.2094, 0.9505], ["O", 0.1981, 0.3854, 0.7288], ["Si", 0.5882, 0.1569, 0.5937], ["O", 0.5331, 0.6294, 0.7464], ["Si", 0.5824, 0.6314, 0.7976], ["Si", 0.2598, 0.4137, 0.6831], ["Zr", 0.9146, 0.1935, 0.8951], ["O", 0.2909, 0.2539, 0.9666], ["O", 0.8195, 0.381, 0.5588], ["O", 0.4595, 0.5651, 0.6018], ["Si", 0.1632, 0.3001, 0.7696], ["O", 0.2349, 0.3374, 0.8135], ["O", 0.9701, 0.6185, 0.6517], ["Si", 0.5563, 0.6463, 0.63], ["Si", 0.7404, 0.3726, 0.7261], ["O", 0.6675, 0.0007, 0.9614], ["O", 0.4309, 0.8666, 0.7514], ["O", 0.1188, 0.8733, 0.8674], ["O", 0.828, 0.2013, 0.8358], ["Zr", 0.9256, 0.3798, 0.8245], ["O", 0.4173, 0.6173, 0.5227], ["O", 0.4224, 0.9884, 0.8184], ["O", 0.2862, 0.05, 0.6267], ["Si", 0.8302, 0.6584, 0.839], ["O", 0.0337, 0.3002, 0.8643], ["O", 0.2174, 0.0305, 0.956], ["O", 0.5361, 0.8153, 0.5258], ["O", 0.9424, 0.021, 0.8744], ["O", 0.6792, 0.9712, 0.705], ["O", 0.6313, 0.1378, 0.4398], ["O", 0.7166, 0.1379, 0.6188], ["Zr", 0.8941, 0.6507, 0.7077], ["Si", 0.9856, 0.905, 0.8467], ["O", 0.8239, 0.0766, 0.7606], ["O", 0.6655, 0.6859, 0.5987], ["Zr", 0.5804, 0.8194, 0.7082], ["Si", 0.393, 0.7623, 0.5187], ["O", 0.0528, 0.3399, 0.553], ["Si", 0.1708, 0.6437, 0.9372], ["O", 0.1664, 0.74, 0.628], ["O", 0.0188, 0.3165, 0.7742], ["O", 0.7546, 0.189, 0.9258], ["O", 0.3891, 0.9002, 0.9961], ["O", 0.4516, 0.6182, 0.8951], ["Si", 0.5737, 0.9634, 0.5271], ["O", 0.3597, 0.4061, 0.8788], ["O", 0.925, 0.2624, 0.6221], ["O", 0.3585, 0.8329, 0.8889], ["O", 0.1242, 0.1189, 0.4478], ["O", 0.7634, 0.3068, 0.7724], ["Zr", 0.2983, 0.0173, 0.7444], ["Si", 0.2341, 0.7845, 0.8637], ["Si", 0.5219, 0.5143, 0.7102], ["O", 0.734, 0.5183, 0.955], ["O", 0.287, 0.2542, 0.4831], ["O", 0.8963, 0.1536, 0.5465], ["O", 0.8812, 0.084, 0.6768], ["O", 0.4846, 0.1979, 0.6272], ["O", 0.9155, 0.8886, 0.7192], ["O", 0.0459, 0.7091, 0.954], ["O", 0.7744, 0.7169, 0.4838], ["O", 0.5363, 0.7626, 0.817], ["O", 0.287, 0.7844, 0.814], ["O", 0.6179, 0.4888, 0.5375], ["Si", 0.2022, 0.1703, 0.9388], ["O", 0.391, 0.0902, 0.6981], ["O", 0.7568, 0.2864, 0.6848], ["Si", 0.9261, 0.2804, 0.5703], ["O", 0.4263, 0.2132, 0.838], ["O", 0.0275, 0.7099, 0.7475], ["O", 0.5276, 0.7601, 0.9552], ["O", 0.2865, 0.2836, 0.6595], ["O", 0.6019, 0.6099, 0.4444], ["Si", 0.7557, 0.1677, 0.7931], ["O", 0.5983, 0.4256, 0.8937], ["Zr", 0.7371, 0.7509, 0.5446], ["O", 0.2938, 0.714, 0.9541], ["Zr", 0.2149, 0.8979, 0.6008], ["O", 0.893, 0.3668, 0.985], ["O", 0.5373, 0.0319, 0.5709], ["O", 0.1809, 0.4995, 0.6509], ["Zr", 0.9279, 0.9754, 0.5377], ["O", 0.5935, 0.4004, 0.7305], ["O", 0.4219, 0.4373, 0.4632], ["Si", 0.1006, 0.6066, 0.6265], ["O", 0.7272, 0.3239, 0.4831], ["O", 0.0188, 0.9241, 0.7958], ["O", 0.5206, 0.2008, 0.9515], ["O", 0.9653, 0.9547, 0.4765], ["O", 0.7302, 0.6451, 0.7982], ["O", 0.5735, 0.0652, 0.885], ["Si", 0.3287, 0.3872, 0.5], ["O", 0.5981, 0.5533, 0.668], ["Si", 0.7327, 0.4845, 0.9047], ["Si", 0.4766, 0.5139, 0.5539], ["O", 0.19, 0.5088, 0.9578], ["O", 0.7314, 0.731, 0.7051], ["O", 0.6196, 0.1153, 0.8025], ["O", 0.415, 0.4197, 0.9875], ["O", 0.8907, 0.8084, 0.5634], ["O", 0.4965, 0.0136, 0.4867], ["O", 0.6132, 0.2513, 0.5543], ["O", 0.8828, 0.7955, 0.8468], ["O", 0.4011, 0.3877, 0.5455], ["O", 0.1319, 0.6465, 0.448], ["Si", 0.0809, 0.4763, 0.5344], ["O", 0.3293, 0.788, 0.4725], ["O", 0.0826, 0.5689, 0.5751], ["O", 0.8729, 0.869, 0.9812], ["O", 0.8345, 0.3926, 0.8867], ["O", 0.9873, 0.5094, 0.4941], ["O", 0.1613, 0.9124, 0.7278], ["Si", 0.5146, 0.0965, 0.839], ["O", 0.7217, 0.9439, 0.5274], ["O", 0.2353, 0.1908, 0.8885], ["O", 0.207, 0.1591, 0.7617], ["O", 0.1856, 0.655, 0.8848], ["O", 0.7481, 0.6165, 0.8799], ["Si", 0.6287, 0.1163, 0.9312], ["Si", 0.8214, 0.0047, 0.7154], ["Si", 0.6944, 0.359, 0.5326], ["O", 0.0846, 0.9707, 0.5688], ["Si", 0.3054, 0.2854, 0.8554], ["Si", 0.4802, 0.4896, 0.8729], ["O", 0.5171, 0.5198, 0.8224]]}, "structure_after_r2scan": {"lattice_angstrom": [[10.88, 0.0, 0.0], [0.0, 10.88, 0.0], [0.0, 0.0, 31.179]], "sites_fractional": [["Si", 0.0166, 0.0226, 0.4327], ["Si", 0.2253, 0.2204, 0.4364], ["Si", 0.026, 0.5395, 0.4435], ["Si", 0.2389, 0.7389, 0.4324], ["Si", 0.5252, 0.0344, 0.4353], ["Si", 0.7203, 0.2534, 0.4356], ["Si", 0.498, 0.5162, 0.4274], ["Si", 0.7153, 0.7071, 0.4362], ["Si", 0.123, 0.3814, 0.3991], ["Si", 0.3722, 0.1249, 0.3927], ["Si", 0.1249, 0.8799, 0.3918], ["Si", 0.3671, 0.631, 0.3865], ["Si", 0.6179, 0.3799, 0.3883], ["Si", 0.8722, 0.1391, 0.3952], ["Si", 0.6262, 0.8748, 0.3971], ["Si", 0.8738, 0.6207, 0.3953], ["Si", 0.0014, 0.2571, 0.3508], ["Si", 0.2516, 0.9991, 0.348], ["Si", 0.9977, 0.7493, 0.35], ["Si", 0.2447, 0.4951, 0.3487], ["Si", 0.4961, 0.2483, 0.3477], ["Si", 0.7517, 0.0018, 0.3514], ["Si", 0.5028, 0.7565, 0.3487], ["Si", 0.7535, 0.4999, 0.3482], ["Si", 0.125, 0.125, 0.3053], ["Si", 0.375, 0.375, 0.3053], ["Si", 0.125, 0.625, 0.3053], ["Si", 0.375, 0.875, 0.3053], ["Si", 0.625, 0.125, 0.3053], ["Si", 0.875, 0.375, 0.3053], ["Si", 0.625, 0.625, 0.3053], ["Si", 0.875, 0.875, 0.3053], ["Si", 0.0, 0.0, 0.2617], ["Si", 0.25, 0.25, 0.2617], ["Si", 0.0, 0.5, 0.2617], ["Si", 0.25, 0.75, 0.2617], ["Si", 0.5, 0.0, 0.2617], ["Si", 0.75, 0.25, 0.2617], ["Si", 0.5, 0.5, 0.2617], ["Si", 0.75, 0.75, 0.2617], ["Si", 0.125, 0.375, 0.2181], ["Si", 0.375, 0.125, 0.2181], ["Si", 0.125, 0.875, 0.2181], ["Si", 0.375, 0.625, 0.2181], ["Si", 0.625, 0.375, 0.2181], ["Si", 0.875, 0.125, 0.2181], ["Si", 0.625, 0.875, 0.2181], ["Si", 0.875, 0.625, 0.2181], ["Si", 0.0, 0.25, 0.1745], ["Si", 0.25, 0.0, 0.1745], ["Si", 0.0, 0.75, 0.1745], ["Si", 0.25, 0.5, 0.1745], ["Si", 0.5, 0.25, 0.1745], ["Si", 0.75, 0.0, 0.1745], ["Si", 0.5, 0.75, 0.1745], ["Si", 0.75, 0.5, 0.1745], ["Si", 0.125, 0.125, 0.1309], ["Si", 0.375, 0.375, 0.1309], ["Si", 0.125, 0.625, 0.1309], ["Si", 0.375, 0.875, 0.1309], ["Si", 0.625, 0.125, 0.1309], ["Si", 0.875, 0.375, 0.1309], ["Si", 0.625, 0.625, 0.1309], ["Si", 0.875, 0.875, 0.1309], ["Si", 0.9987, 0.0007, 0.0863], ["Si", 0.2503, 0.2483, 0.0893], ["Si", 0.0042, 0.4991, 0.0863], ["Si", 0.2469, 0.7501, 0.0871], ["Si", 0.5014, 0.0034, 0.0879], ["Si", 0.7479, 0.2482, 0.0851], ["Si", 0.5047, 0.4977, 0.085], ["Si", 0.7553, 0.7412, 0.0883], ["Si", 0.1337, 0.3709, 0.044], ["Si", 0.3732, 0.1298, 0.0454], ["Si", 0.118, 0.8716, 0.0427], ["Si", 0.3739, 0.6288, 0.0435], ["Si", 0.616, 0.3586, 0.0386], ["Si", 0.8722, 0.1185, 0.04], ["Si", 0.6316, 0.8718, 0.0488], ["Si", 0.8751, 0.6179, 0.0414], ["Si", 0.9902, 0.2639, 0.0013], ["Si", 0.2641, 0.9859, 0.0049], ["Si", 0.9735, 0.7682, 0.9986], ["Si", 0.274, 0.48, 0.0007], ["Si", 0.4356, 0.2684, 0.9912], ["Si", 0.7611, 0.9652, 1.0], ["Si", 0.4798, 0.7871, 0.0066], ["Si", 0.7755, 0.4605, 0.0017], ["O", 0.9289, 0.5571, 0.8251], ["Si", 0.808, 0.2022, 0.6497], ["O", 0.3839, 0.496, 0.6937], ["Si", 0.4097, 0.7353, 0.924], ["O", 0.8236, 0.492, 0.7273], ["O", 0.2058, 0.4728, 0.5097], ["O", 0.3107, 0.8381, 0.5547], ["Si", 0.3485, 0.165, 0.6495], ["Si", 0.4116, 0.8448, 0.8021], ["Si", 0.0283, 0.8663, 0.7498], ["O", 0.5011, 0.7623, 0.6529], ["O", 0.0482, 0.2105, 0.9519], ["O", 0.2013, 0.4009, 0.7309], ["Si", 0.577, 0.1639, 0.5912], ["O", 0.5287, 0.6323, 0.7461], ["Si", 0.578, 0.6357, 0.7972], ["Si", 0.2555, 0.4241, 0.6834], ["Zr", 0.9063, 0.1912, 0.8965], ["O", 0.2845, 0.2532, 0.9715], ["O", 0.8115, 0.3868, 0.559], ["O", 0.4669, 0.5544, 0.6033], ["Si", 0.1624, 0.3095, 0.7697], ["O", 0.2267, 0.3431, 0.8154], ["O", 0.9634, 0.6237, 0.6526], ["Si", 0.5621, 0.6413, 0.6296], ["Si", 0.734, 0.3761, 0.7267], ["O", 0.6636, 0.0015, 0.9615], ["O", 0.4205, 0.8691, 0.7499], ["O", 0.1161, 0.8777, 0.8658], ["O", 0.8172, 0.1987, 0.8362], ["Zr", 0.9181, 0.3732, 0.8236], ["O", 0.407, 0.6219, 0.5275], ["O", 0.4122, 0.9885, 0.8178], ["O", 0.2697, 0.0613, 0.6252], ["Si", 0.8277, 0.6558, 0.8389], ["O", 0.025, 0.2894, 0.8625], ["O", 0.2121, 0.0315, 0.9569], ["O", 0.5304, 0.8171, 0.5276], ["O", 0.9329, 0.0181, 0.8757], ["O", 0.6698, 0.9732, 0.7036], ["O", 0.6296, 0.1381, 0.4455], ["O", 0.7007, 0.1465, 0.6195], ["Zr", 0.888, 0.654, 0.7089], ["Si", 0.9801, 0.9061, 0.8468], ["O", 0.8103, 0.0738, 0.7609], ["O", 0.6709, 0.6814, 0.5987], ["Zr", 0.5732, 0.8205, 0.7072], ["Si", 0.387, 0.7655, 0.5193], ["O", 0.0459, 0.3435, 0.5539], ["Si", 0.165, 0.6438, 0.938], ["O", 0.1553, 0.7495, 0.6268], ["O", 0.0168, 0.3196, 0.773], ["O", 0.7424, 0.1917, 0.9244], ["O", 0.3835, 0.8992, 0.9965], ["O", 0.4498, 0.6229, 0.8941], ["Si", 0.5656, 0.966, 0.5262], ["O", 0.3584, 0.4098, 0.8789], ["O", 0.9148, 0.2653, 0.6214], ["O", 0.352, 0.8346, 0.8897], ["O", 0.1211, 0.1199, 0.4501], ["O", 0.7579, 0.3042, 0.772], ["Zr", 0.2955, 0.026, 0.7422], ["Si", 0.2289, 0.785, 0.8642], ["Si", 0.5202, 0.5173, 0.7099], ["O", 0.7314, 0.5156, 0.9555], ["O", 0.2857, 0.2559, 0.4833], ["O", 0.8851, 0.159, 0.5458], ["O", 0.8683, 0.0917, 0.6768], ["O", 0.4694, 0.2084, 0.623], ["O", 0.9098, 0.8958, 0.7181], ["O", 0.0417, 0.7103, 0.9553], ["O", 0.7744, 0.7232, 0.4836], ["O", 0.5308, 0.7682, 0.8151], ["O", 0.2823, 0.7797, 0.8145], ["O", 0.612, 0.4911, 0.5351], ["Si", 0.1983, 0.1738, 0.9417], ["O", 0.3861, 0.0948, 0.6946], ["O", 0.7498, 0.2962, 0.684], ["Si", 0.9175, 0.2849, 0.5696], ["O", 0.4148, 0.2126, 0.8382], ["O", 0.0196, 0.718, 0.7483], ["O", 0.5223, 0.7592, 0.9561], ["O", 0.2762, 0.2913, 0.6609], ["O", 0.5989, 0.6139, 0.4469], ["Si", 0.7448, 0.1665, 0.7936], ["O", 0.5965, 0.4277, 0.8929], ["Zr", 0.7321, 0.7546, 0.5435], ["O", 0.2896, 0.7117, 0.9541], ["Zr", 0.2029, 0.9075, 0.5983], ["O", 0.8877, 0.3651, 0.9864], ["O", 0.5294, 0.0356, 0.5701], ["O", 0.1754, 0.5113, 0.6522], ["Zr", 0.9174, 0.9816, 0.5347], ["O", 0.5871, 0.4032, 0.7321], ["O", 0.4189, 0.4462, 0.465], ["Si", 0.0928, 0.6141, 0.6262], ["O", 0.7314, 0.3285, 0.4818], ["O", 0.0074, 0.9319, 0.7958], ["O", 0.5097, 0.1972, 0.9521], ["O", 0.958, 0.956, 0.4747], ["O", 0.7252, 0.6498, 0.7988], ["O", 0.5619, 0.063, 0.8852], ["Si", 0.3249, 0.3895, 0.5001], ["O", 0.6049, 0.5538, 0.6694], ["Si", 0.7314, 0.4835, 0.9053], ["Si", 0.4731, 0.5132, 0.5538], ["O", 0.1832, 0.5082, 0.9581], ["O", 0.7264, 0.736, 0.7078], ["O", 0.6076, 0.1172, 0.8029], ["O", 0.4089, 0.4206, 0.9871], ["O", 0.8816, 0.819, 0.5638], ["O", 0.4853, 0.0098, 0.4859], ["O", 0.6089, 0.2542, 0.5517], ["O", 0.8836, 0.7915, 0.8465], ["O", 0.3965, 0.3881, 0.5459], ["O", 0.1298, 0.648, 0.45], ["Si", 0.0755, 0.4788, 0.5344], ["O", 0.3264, 0.7863, 0.4728], ["O", 0.0751, 0.5718, 0.5756], ["O", 0.8676, 0.8678, 0.9823], ["O", 0.8335, 0.3912, 0.8872], ["O", 0.9832, 0.5117, 0.4941], ["O", 0.1541, 0.9219, 0.7291], ["Si", 0.503, 0.096, 0.8395], ["O", 0.7135, 0.9491, 0.5263], ["O", 0.2304, 0.2001, 0.8914], ["O", 0.211, 0.1707, 0.7602], ["O", 0.1776, 0.657, 0.8854], ["O", 0.7484, 0.6153, 0.8804], ["Si", 0.6186, 0.1156, 0.9315], ["Si", 0.8111, 0.008, 0.7145], ["Si", 0.6909, 0.3629, 0.5302], ["O", 0.0753, 0.9797, 0.5658], ["Si", 0.2987, 0.2899, 0.8568], ["Si", 0.4785, 0.4932, 0.8727], ["O", 0.5139, 0.5237, 0.822]]}, "definitions": "The barrier for holes is the channel's valence edge less the insulator's, and that for electrons is the insulator's conduction edge less the channel's. By our own rule, the glass's valence edge passes over one filled level for every 20 anions, which in oxides usually puts it 0.2 to 0.7 eV under the highest, and with nitrogen can put it further. Its conduction edge passes over up to as many empty levels that are spread over fewer than ten atoms.", "run_times": ["r²SCAN and HSE06 on the channel's crystal in our DFT code (8 atoms): 26 s on 16 vCPUs (Intel Xeon).", "melt, quench and vibrations of the glass with PET-MAD, 6 runs (105 atoms): 2,096 to 2,919 s each on 4 vCPUs (AMD EPYC).", "r²SCAN relaxation of the glass in our DFT code, 6 runs (105 atoms): 147 to 298 s each on 16 vCPUs (AMD EPYC, Intel Xeon).", "levels of the glass in our DFT code, once with HSE06 and twice with dielectric-dependent PBE0, 6 runs (105 atoms): 172 to 448 s each on 16 vCPUs (AMD EPYC, Intel Xeon).", "melt and quench of the insulator on the channel with PET-MAD, 10 runs (224 atoms): 577 to 1,143 s each on 16 vCPUs (AMD EPYC, Intel Xeon).", "r²SCAN relaxation of the stack in our DFT code, 10 runs (224 atoms): 92 to 252 s each on 16 vCPUs (AMD EPYC, Intel Xeon)."]}